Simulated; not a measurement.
{"series": "Ions by the loss of X from B(NEtMe)X, in the gas", "what_changes": "the ligand X", "about": "These values are gathered from the members' own records, and the series may have further members that aren't given here. A pair of members is compared in the methods that have both. The methods disagree on it if two put it in opposite orders, each by more than any stated margin, and it's otherwise too close to tell if one is within that margin. Signs are counted likewise. A percentage is null where the mean size is within the margin. Agreement between methods doesn't show that they're right.", "quantities": [{"quantity": "the threshold at 0 K of dissociative attachment, with the electron on what is lost, in eV", "methods_and_checks": ["A threshold is the least energy that an electron has to bring for the parts at rest, with no barrier or resonance calculated, and a negative one means that the step gives out energy. Single points in PySCF, in a triple-zeta basis with diffuse functions (quadruple zeta for CCSD(T)), on ωB97X-D3(BJ) structures, with a shared spin–orbit shift and, unless the value is vertical, zero-point energy. A member may never have been made. Each ion has the lowest form that any start reached. Other isomers weren't searched for, and may lie lower. Thresholds of attachment aren't checked against measurements."], "members": [{"member": "e⁻ + BH(NEtMe) → B(NEtMe) + H⁻ (X = H)", "ωB97M-V": 2.09, "PBE0-D3(BJ)": 2.54, "r²SCAN-D4": 2.58, "B2GP-PLYP-D3(BJ)": 2.5, "CCSD(T)": 2.18}, {"member": "e⁻ + BMe(NEtMe) → B(NEtMe) + CH3⁻ (X = Me)", "ωB97M-V": 2.77, "PBE0-D3(BJ)": 3.22, "r²SCAN-D4": 3.21, "B2GP-PLYP-D3(BJ)": 2.97, "CCSD(T)": 2.76}, {"member": "e⁻ + BCl(NEtMe) → B(NEtMe) + Cl⁻ (X = Cl)", "ωB97M-V": 0.06, "PBE0-D3(BJ)": 0.51, "r²SCAN-D4": 0.57, "B2GP-PLYP-D3(BJ)": 0.28, "CCSD(T)": 0.12}], "agreement": {"margin": 0.05, "all methods": {"on_each_member's_sign": {"agree": 3, "disagree": 0}, "on_each_pair's_order": {"agree": 3, "disagree": 0}}, "PBE0-D3(BJ) against ωB97M-V": {"on_each_member's_sign": {"agree": 3, "disagree": 0}, "on_each_pair's_order": {"agree": 3, "disagree": 0}, "mean_difference": 0.45, "mean_absolute_difference_as_percent_of_the_mean_size": 27.4, "mean_absolute_difference_in_changes_between_members_as_percent_of_their_mean_size": 0.0}, "r²SCAN-D4 against ωB97M-V": {"on_each_member's_sign": {"agree": 3, "disagree": 0}, "on_each_pair's_order": {"agree": 3, "disagree": 0}, "mean_difference": 0.48, "mean_absolute_difference_as_percent_of_the_mean_size": 29.3, "mean_absolute_difference_in_changes_between_members_as_percent_of_their_mean_size": 2.6}, "B2GP-PLYP-D3(BJ) against ωB97M-V": {"on_each_member's_sign": {"agree": 3, "disagree": 0}, "on_each_pair's_order": {"agree": 3, "disagree": 0}, "mean_difference": 0.277, "mean_absolute_difference_as_percent_of_the_mean_size": 16.9, "mean_absolute_difference_in_changes_between_members_as_percent_of_their_mean_size": 7.7}, "CCSD(T) against ωB97M-V": {"on_each_member's_sign": {"agree": 3, "disagree": 0}, "on_each_pair's_order": {"agree": 3, "disagree": 0}, "mean_difference": 0.0467, "mean_absolute_difference_as_percent_of_the_mean_size": 3.3, "mean_absolute_difference_in_changes_between_members_as_percent_of_their_mean_size": 3.7}}}, {"quantity": "the threshold at 0 K of dissociative ionisation, in eV", "methods_and_checks": ["A threshold is the least energy that an electron has to bring for the parts at rest, with no barrier or resonance calculated, and a negative one means that the step gives out energy. Single points in PySCF, in a triple-zeta basis with diffuse functions (quadruple zeta for CCSD(T)), on ωB97X-D3(BJ) structures, with a shared spin–orbit shift and, unless the value is vertical, zero-point energy. A member may never have been made. Each ion has the lowest form that any start reached. Other isomers weren't searched for, and may lie lower. The check that follows covers only the members that are marked as within it. On 16 measured thresholds of dissociative ionisation (of halomethanes, three hydrides and three carbonyls), ωB97M-V is off by a mean of 0.25 eV (2.1%), which passes the limit of 3% that was set beforehand, as do its trends."], "members": [{"member": "e⁻ + BH(NEtMe) → B(NEtMe)⁺ + H + 2 e⁻ (X = H)", "ωB97M-V": 10.96, "PBE0-D3(BJ)": 10.85, "r²SCAN-D4": 10.88, "B2GP-PLYP-D3(BJ)": 10.97, "CCSD(T)": 11.05}, {"member": "e⁻ + BMe(NEtMe) → B(NEtMe)⁺ + CH3 + 2 e⁻ (X = Me)", "ωB97M-V": 10.93, "PBE0-D3(BJ)": 10.87, "r²SCAN-D4": 10.71, "B2GP-PLYP-D3(BJ)": 10.88, "CCSD(T)": 10.96}, {"member": "e⁻ + BCl(NEtMe) → B(NEtMe)⁺ + Cl + 2 e⁻ (X = Cl)", "ωB97M-V": 11.76, "PBE0-D3(BJ)": 11.75, "r²SCAN-D4": 11.77, "B2GP-PLYP-D3(BJ)": 11.75, "CCSD(T)": 11.79}], "agreement": {"margin": 0.05, "all methods": {"on_each_member's_sign": {"agree": 3, "disagree": 0}, "on_each_pair's_order": {"agree": 2, "disagree": 0, "too_close_to_tell": 1}}, "PBE0-D3(BJ) against ωB97M-V": {"on_each_member's_sign": {"agree": 3, "disagree": 0}, "on_each_pair's_order": {"agree": 2, "disagree": 0, "too_close_to_tell": 1}, "mean_difference": -0.06, "mean_absolute_difference_as_percent_of_the_mean_size": 0.5, "mean_absolute_difference_in_changes_between_members_as_percent_of_their_mean_size": 12.0}, "r²SCAN-D4 against ωB97M-V": {"on_each_member's_sign": {"agree": 3, "disagree": 0}, "on_each_pair's_order": {"agree": 2, "disagree": 0, "too_close_to_tell": 1}, "mean_difference": -0.0967, "mean_absolute_difference_as_percent_of_the_mean_size": 0.9, "mean_absolute_difference_in_changes_between_members_as_percent_of_their_mean_size": 27.7}, "B2GP-PLYP-D3(BJ) against ωB97M-V": {"on_each_member's_sign": {"agree": 3, "disagree": 0}, "on_each_pair's_order": {"agree": 2, "disagree": 0, "too_close_to_tell": 1}, "mean_difference": -0.0167, "mean_absolute_difference_as_percent_of_the_mean_size": 0.2, "mean_absolute_difference_in_changes_between_members_as_percent_of_their_mean_size": 7.2}, "CCSD(T) against ωB97M-V": {"on_each_member's_sign": {"agree": 3, "disagree": 0}, "on_each_pair's_order": {"agree": 2, "disagree": 0, "too_close_to_tell": 1}, "mean_difference": 0.05, "mean_absolute_difference_as_percent_of_the_mean_size": 0.4, "mean_absolute_difference_in_changes_between_members_as_percent_of_their_mean_size": 7.2}}}]}